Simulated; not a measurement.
{"formula": "LaScZn2Al2", "space_group": "P-3m1", "property": "relaxed structure and formation energy", "method": {"name": "r²SCAN", "program": "dft", "known_error": "On alloys and other crystals with few anions or none in our tests, it missed measured formation enthalpies by 0.05 eV per atom and volumes by 1.5% on average. Its competing phases and elements may have used one too. Put on one zero, their energies agreed within 0.13 meV per atom in nine of ten, but about one magnetic run in fifty ended in another state."}, "notes": ["A learned potential took the relaxation's first steps, and DFT finished it. No distortion of lower symmetry was looked for, except any that an order of spins or orbitals brings, so the crystal may be unstable against one.", "The hull is built from a list of measured and predicted phases of these elements, in the same method. Most of those were relaxed by a learned potential and then loosely by DFT, which in a few left the potential's cell as it was.", "In our tests the cohesive energies of 22 transition metals missed by 0.4 eV per atom on average, and a compound carries its elements' errors in proportion.", "The states at the Fermi level are averaged over about 0.1 eV.", "Our list of phases has no other structure of this formula, so none was compared."], "caution": "Some of these results are doubtful; see the notes after them.", "structure": {"cell": {"a": 4.418, "c": 7.394}, "sites": [["La", "1a", 0, 0, 0], ["Sc", "1b", 0, 0, 0.5], ["Zn", "2d", "1/3", "2/3", 0.3056], ["Al", "2d", "1/3", "2/3", 0.7067]], "relaxed_in": "r²SCAN", "before_relaxation": {"source": "a calculated one from the Alexandria database", "space_group": "P-3m1", "cell": {"a": 4.445, "c": 7.366}, "sites": [["La", "1a", 0, 0, 0], ["Sc", "1b", 0, 0, 0.5], ["Zn", "2d", "1/3", "2/3", 0.3017], ["Al", "2d", "1/3", "2/3", 0.7099]]}}, "values": {"formation_energy_eV_per_atom": -0.499, "energy_above_hull_meV_per_atom": 0, "cohesive_energy_eV_per_atom": 3.51, "band_gap_eV": 0.0, "states_at_fermi_level_per_eV_per_atom": 0.53, "unenhanced_sommerfeld_coefficient_mJ_per_K2_per_mol_of_atoms": 1.25, "density_g_per_cm3": 4.9, "volume_Å3_per_atom": 20.83, "magnetic_order": "ferromagnetic", "kind_of_order_is_decided_in_this_method": false, "dimensions_of_bonding": 3, "is_polar": false, "nearest_neighbours_Å": {"Zn–Al": 2.55, "Sc–Zn": 2.93, "La–Al": 3.35}, "neighbours": {"La": "6 Al at 3.35 Å, 6 Zn at 3.41 Å and 2 Sc at 3.70 Å", "Sc": "6 Zn at 2.93 Å, 6 Al at 2.97 Å and 2 La at 3.70 Å", "Zn": "4 Al (3 at 2.55 and 1 at 2.97 Å), 3 Sc at 2.93 Å and 3 La at 3.41 Å", "Al": "4 Zn (3 at 2.55 and 1 at 2.97 Å), 3 Sc at 2.97 Å and 3 La at 3.35 Å"}, "shortest_distances_of_other_pairs_Å": {"Zn–Zn": 3.84, "Al–Al": 3.98}, "lowest_mixture_of_other_formulas": [{"formula": "ScZnAl", "space_group": "P6_3mc", "share_of_atoms": 0.5, "formation_energy_eV_per_atom": -0.489, "structure_is_from": "our own calculations"}, {"formula": "La6Zn7Al5", "space_group": "Cm", "share_of_atoms": 0.429, "formation_energy_eV_per_atom": -0.471, "structure_is_from": "our own calculations"}, {"formula": "LaAl2", "space_group": "Fd-3m", "share_of_atoms": 0.071, "formation_energy_eV_per_atom": -0.541, "structure_is_from": "the Materials Project"}], "energy_above_that_mixture_meV_per_atom": -14}, "notes_on_the_results": {"notes": ["Its moments are too faint for the states to be ranked, so the kind of order isn't decided.", "The formation energy is relative to double hcp La, hcp Sc (ferromagnetic in r²SCAN, unlike the real metal; the moments lower that metal by about 40 meV per Sc atom), hcp Zn and fcc Al.", "The relaxed crystal is itself among the listed phases, one from Alexandria.", "DFT often gives a metal weak moments that the real one lacks, so this one's may not be real."]}, "run_times": {"relaxation_and_ground_state": ["The learned potential PET-MAD, first guess at the structure, which DFT may not use (6 atoms): 11 s on 4 vCPUs (AMD EPYC).", "r²SCAN single point, 11 runs: from 8 s (6 atoms, 320 k-points, spin-polarised, light settings) to 27 s (6 atoms, 847 k-points, spin-polarised) on 4 vCPUs (AMD EPYC), summing to 2.6 min.", "r²SCAN single point, 2 runs (12 atoms, spin-polarised, light settings): 10 s (160 k-points) and 11 s (256 k-points) on 16 vCPUs (AMD EPYC).", "r²SCAN relaxation (6 atoms, 375 k-points, spin-polarised, 5 steps): 11 s on 16 vCPUs (AMD EPYC).", "r²SCAN single point with band energies (6 atoms, 847 k-points, bands at 237 k-points, spin-polarised): 23 s on 16 vCPUs (AMD EPYC).", "Together these used 26 vCPU-minutes."]}}